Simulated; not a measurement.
{"formula": "Ca2Pt4P3", "space_group": "I-4m2", "property": "surface energy and work function", "of": {"face": "(0 0 1)", "terminations": ["half a plane of Ca, with Pt at 1.24 Å beneath it as cut", "half a plane of Ca, with P at 1.05 Å beneath it as cut"]}, "method": {"name": "r²SCAN on a slab", "program": "dft", "known_error": "In our r²SCAN tests, work functions were 0.2 eV too low on average and up to 0.7 (37 faces of 16 crystals), and five elements' mean surface energies within 21% of measurement; compounds' are untested."}, "notes": ["The surface stress is rough: in our test on one face of a metal, it went from 0.8 to 1.9 N/m with the mesh and the thickness.", "The cut leaves half of one plane on each side, and a face that ends in a whole plane can have very different values.", "The cut breaks 23.7 Ca–Pt (3.16 to 3.20 Å), 17.8 Ca–P (3.08 to 3.09 Å) and 5.9 Pt–P (2.28 Å) bonds per nm², for the two new faces together.", "The slab's two sides differ, so its energy and stress are their means, and any pair of numbers is in the order of the terminations.", "The slab is bare and stoichiometric. A learned potential (PET-OMat) chose its cut and starting positions, from which r²SCAN relaxed it, with its middle held. A reconstruction may have been missed, and no other thickness was tried.", "The values leave out spin–orbit coupling."], "caution": "Some of these results are doubtful; see the notes after them.", "values": {"mean_surface_energy_J_per_m2": 1.22, "work_function_eV": [3.26, 2.68], "mean_tensile_surface_stress_averaged_over_directions_N_per_m": 1.1, "outer_atoms_move_out_from_slab_middle_A": [{"Ca": -1.0}, {"Ca": -0.33}]}, "structure": {"cell": {"a": 4.106, "c": 19.044}, "sites": [["Ca", "4e", 0, 0, 0.1292], ["Pt", "4e", 0, 0, 0.306], ["Pt", "4f", 0, 0.5, 0.5], ["P", "2c", 0, 0.5, 0.25], ["P", "4e", 0, 0, 0.4258]], "relaxed_in": "r²SCAN", "starting_structure": "a calculated one, made by putting other elements into a structure from the Materials Project or the Crystallography Open Database and relaxing it with the learned potential PET-OMat", "slab": {"atoms": 36, "thickness_A": 19.0, "surface_cell": {"a": 5.81, "b": 5.81, "gamma": 90.0}}}, "ground_state": {"method": "r²SCAN", "program": "dft", "energy_above_hull_meV_per_atom": 12, "magnetic_order": "none"}, "notes_on_the_results": {"notes": ["Relaxing moves Ca atoms by up to 2.3 Å, so the values are of a face that has rearranged, and may no longer end as it was cut."]}, "run_times": {"this_property": ["The learned potential PET-OMat, first guess at the structure, which DFT may not use (9 atoms): 8 s on 4 vCPUs (AMD EPYC).", "The learned potential PET-OMat, screening and relaxations of candidate slabs, 3 runs (at most 112 atoms): from 48 s (1 face) to 3.1 min (12 faces) on 16 vCPUs (AMD EPYC), summing to 4.8 min.", "r²SCAN relaxation in a fixed cell, 4 runs (cell with vacuum): from 1.7 min (27 atoms, 36 k-points, 7 steps) to 7.5 min (45 atoms, 28 k-points, 6 steps) on 16 vCPUs (Intel Xeon), summing to 14 min.", "r²SCAN single point, 8 runs: from 54 s (9 atoms, 1,428 k-points) to 3.3 min (54 atoms, 42 k-points, cell with vacuum) on 16 vCPUs (Intel Xeon), summing to 16 min.", "Together these used 9.3 vCPU-hours.", "These runs were for 4 cuts of its faces together."]}}